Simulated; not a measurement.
{"formula": "Zr4Ga2Al9Si", "space_group": "Pmmm", "property": "relaxed structure and formation energy", "method": {"name": "r²SCAN", "program": "dft", "known_error": "On alloys and other crystals with few anions or none in our tests, it missed measured formation enthalpies by 0.05 eV per atom and volumes by 1.5% on average. Its competing phases and elements may have used any of our builds. Put on one zero, their energies agreed within 0.13 meV per atom in nine of ten, but about one magnetic run in fifty ended in another state."}, "notes": ["A learned potential took the relaxation's first steps, and DFT finished it. No distortion of lower symmetry was looked for, except any that an order of spins or orbitals brings, so the crystal may be unstable against one.", "The hull is built from a list of measured and predicted phases of these elements, in the same method. Most of those were relaxed by a learned potential and then loosely by DFT, which in a few left the potential's cell as it was.", "In our tests the cohesive energies of 22 transition metals missed by 0.4 eV per atom on average, and a compound carries its elements' errors in proportion.", "The states at the Fermi level are averaged over about 0.1 eV.", "A label such as Zr1 counts that element's sites, in the structure's order.", "Our list of phases has no other structure of this formula, so none was compared."], "values": {"formation_energy_eV_per_atom": -0.508, "energy_above_hull_meV_per_atom": 23, "cohesive_energy_eV_per_atom": 4.6, "band_gap_eV": 0.0, "states_at_fermi_level_per_eV_per_atom": 0.27, "unenhanced_sommerfeld_coefficient_mJ_per_K2_per_mol_of_atoms": 0.64, "density_g_per_cm3": 4.72, "volume_Å3_per_atom": 17.04, "magnetic_order": "none", "dimensions_of_bonding": 3, "is_polar": false, "nearest_neighbours_Å": {"Al–Al": 2.81, "Al–Si": 2.81, "Zr–Al": 2.81, "Zr–Si": 2.81, "Zr–Ga": 2.82}, "neighbours": {"Zr1": "12 Al at 2.81 to 2.98 Å [cuboctahedron]", "Zr2": "2 Si at 2.81 Å, 4 Ga at 2.82 Å and 6 Al (2 at 2.82, 2 at 3.07 and 2 at 3.08 Å) [cuboctahedron]", "Ga": "4 Zr at 2.82 Å, 6 Al (2 at 2.85, 2 at 2.87 and 2 at 3.02 Å) and 2 Si at 3.04 Å [cuboctahedron]", "Al1 and Al3": "8 Al at 2.81 to 2.92 Å and 4 Zr at 2.86 to 2.88 Å [cuboctahedron]", "Al2": "4 Si at 2.81 Å, 4 Zr at 2.82 Å and 4 Ga at 3.02 Å [cuboctahedron]", "Al4 and Al5": "6 Al at 2.81 to 2.95 Å, 2 Ga at 2.85 to 2.87 Å and 4 Zr at 2.97 to 3.08 Å [cuboctahedron]", "Al6": "4 Zr at 2.81 Å and 8 Al (2 at 2.90, 4 at 2.92 and 2 at 2.95 Å) [cuboctahedron]", "Si": "4 Zr at 2.81 Å, 4 Al at 2.81 Å and 4 Ga at 3.04 Å [cuboctahedron]"}, "shortest_distances_of_other_pairs_Å": {"Zr–Zr": 3.95, "Ga–Ga": 3.95, "Si–Si": 3.95}, "lowest_mixture_of_other_formulas": [{"formula": "ZrAl3", "space_group": "I4/mmm", "share_of_atoms": 0.667, "formation_energy_eV_per_atom": -0.525, "structure_is_from": "the Materials Project"}, {"formula": "ZrGa2Al", "space_group": "I4/mmm", "share_of_atoms": 0.25, "formation_energy_eV_per_atom": -0.557, "structure_is_from": "our own calculations"}, {"formula": "ZrSi2", "space_group": "Cmcm", "share_of_atoms": 0.062, "formation_energy_eV_per_atom": -0.658, "structure_is_from": "the Materials Project"}, {"formula": "Si", "share_of_atoms": 0.021}], "energy_above_that_mixture_meV_per_atom": 23}, "structure": {"cell": {"a": 3.946, "b": 4, "c": 17.272}, "sites": [["Zr", "2q", 0, 0, 0.1201], ["Zr", "2t", 0.5, 0.5, 0.3845], ["Ga", "2q", 0, 0, 0.3678], ["Al", "1b", 0.5, 0, 0], ["Al", "1d", 0.5, 0, 0.5], ["Al", "1e", 0, 0.5, 0], ["Al", "2r", 0, 0.5, 0.2483], ["Al", "2s", 0.5, 0, 0.2486], ["Al", "2t", 0.5, 0.5, 0.1233], ["Si", "1g", 0, 0.5, 0.5]], "relaxed_in": "r²SCAN", "before_relaxation": {"source": "a calculated one, made by putting other elements into a structure from the Materials Project or the Crystallography Open Database and relaxing it with the learned potential PET-OMat", "space_group": "Pmmm", "cell": {"a": 3.955, "b": 4.009, "c": 17.438}, "sites": [["Zr", "2q", 0, 0, 0.1194], ["Zr", "2t", 0.5, 0.5, 0.3842], ["Ga", "2q", 0, 0, 0.3689], ["Al", "1b", 0.5, 0, 0], ["Al", "1d", 0.5, 0, 0.5], ["Al", "1e", 0, 0.5, 0], ["Al", "2r", 0, 0.5, 0.2481], ["Al", "2s", 0.5, 0, 0.2485], ["Al", "2t", 0.5, 0.5, 0.1234], ["Si", "1g", 0, 0.5, 0.5]]}}, "notes_on_the_results": {"notes": ["The formation energy is relative to ω-Zr (lower in r²SCAN than its usual form), α-Ga, fcc Al and diamond Si.", "No moments survive from a start with parallel spins."]}, "run_times": {"relaxation_and_ground_state": ["The learned potential PET-MAD, first guess at the structure, which DFT may not use (16 atoms): 11 s on 4 vCPUs (AMD EPYC).", "r²SCAN single point, 2 runs (16 atoms): 12 s (140 k-points, light settings) and 14 s (32 k-points, spin-polarised) on 4 vCPUs (AMD EPYC).", "r²SCAN single point, 2 runs (16 atoms): 10 s (324 k-points) and 12 s (140 k-points, spin-polarised, light settings) on 16 vCPUs (AMD EPYC).", "r²SCAN relaxation, 2 runs (16 atoms): 15 s (160 k-points, 6 steps) and 16 s (324 k-points, 4 steps) on 16 vCPUs (AMD EPYC).", "r²SCAN single point with band energies (16 atoms, 180 k-points, bands at 184 k-points): 12 s on 16 vCPUs (AMD EPYC).", "Together these used 20 vCPU-minutes."]}}